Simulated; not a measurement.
{"formula": "Sc2InAl2", "space_group": "P4/mbm", "property": "optical response and colour of a metal", "method": {"name": "r²SCAN", "program": "dft", "known_error": "In our tests on 21 metals, its reflectance near 633 nm missed the measured one by 4 percentage points in the median, but by 19 to 28 in copper, TiN and AuAl₂, and in an earlier test by 38 in VN."}, "notes": ["The spectrum is that of independent particles, without local fields or spin–orbit coupling. The free electrons' damping isn't calculated, but taken as 0.1 eV. The transitions between bands are smeared by 0.1 eV, and their lifetimes, which would smooth peaks and dips, are left out.", "A reflectance is a flat surface's at normal incidence, and the colour is that of its mirror reflection in daylight. They and ε are means over polarisations. The film is free-standing and has that mean ε, and the sunlight is AM1.5G. The sphere is far smaller than the wavelength, and a value for a range is a mean over photon energy. The dip is the lowest clear local minimum from 390 to 750 nm, and its place is only rough.", "The lowest plasmon is taken as the first energy at which ε₁ rises through zero with an ε₂ under 2, or under 5 if that zero is sharp. The strongest peak of energy loss can lie far higher. Over 8 eV ε₁ often grazes zero, so the plasmon can be many eV wide, and another zero could have counted. Its energy hasn't been tested against measurement."], "caution": "The crystal's structure or ground state is in some doubt; see the notes after the results.", "structure": {"cell": {"a": 7.61, "c": 3.491}, "sites": [["Sc", "4g", 0.1774, 0.6774, 0], ["In", "2b", 0, 0, 0.5], ["Al", "4h", 0.3813, 0.8813, 0.5]], "relaxed_in": "r²SCAN", "starting_structure": "a calculated one from the Alexandria database"}, "values": {"unscreened_plasma_energy_of_free_electrons_eV": 2.94, "least_unscreened_plasma_energy_over_polarisations_eV": 2.53, "polarisation_of_plasmon_and_onset": "along c", "lowest_plasmon_eV": 14.03, "interband_onset_eV": null, "reflectance_percent": {"450 nm": 54, "550 nm": 51, "633 nm": 53, "650 nm": 53}, "permittivity_at_633_nm": {"ε1": 2.0, "ε2": 21}, "dip_in_reflectance": {"wavelength_nm": 550, "reflectance_percent": 51}, "interband_ε2": {"0.5 eV": 38, "0.75 eV": 38, "1 eV": 46, "1.25 eV": 41, "1.5 eV": 27, "2 eV": 20, "3 eV": 16, "5 eV": 10}, "colour_CIELAB": {"L*": 78, "a*": 2, "b*": -2, "C*": 3}, "sunlight_absorbed_by_an_opaque_piece_percent": 42, "daylight_through_a_10_nm_film_percent": 22, "width_of_hyperbolic_range_eV": 0.0, "absorption_of_a_small_sphere_in_water_um2_per_um3": {"400 to 700 nm": 13, "700 to 1350 nm": 4.3}, "mean_interband_ε2_from_800_to_2500_nm": 39}, "ground_state": {"method": "r²SCAN", "program": "dft", "energy_above_hull_meV_per_atom": 110, "magnetic_order": "none"}, "notes_on_the_results": {"notes": ["The free electrons' plasma energy is 2.94 eV (2.5 across c and 3.6 along c). The plasmon is given for light polarised along c, where the crystal conducts best. That polarisation's ε₁ first rises through zero at 0.62 eV, but with an ε₂ of 41 that is too damped to count as a plasmon. The lowest zero that is sharp, or has little loss, is the plasmon at 14.03 eV.", "Up to 8 eV, the mean ε₂ of the transitions between bands has a local peak of 46 at 1.0 eV. For light polarised along c, the ε₂ of the transitions between bands is already over 1 at 0.3 eV, the lowest energy that is looked at, so no onset is given. A clear window, in which it stays under 1 just above the plasmon, is looked for only where the plasmon lies under 5 eV.", "At 633 nm, by axis, ε is 4.3 + 22i across c and −2.7 + 18i along c. Depending on the polarisation, it reflects 52% across c and 55% along c, a contrast of 2 points by the unrounded values.", "The absorption of a small sphere of it in water has no strong, clear peak between 0.5 and 5 eV, but rises to 50 μm² per μm³ by 5 eV. The sphere's plasmon needs ε₁ near −3.5 and a small ε₂.", "From 1.16 eV to 2.23 eV, ε₁ is negative for one polarisation and positive for another, and that is the widest of several such stretches. But to count as hyperbolic it has to be larger in size than ε₂ in both, and no such range is 0.05 eV wide. Within that stretch it comes nearest at 2.15 eV, where ε is 4.7 + 21i across c and −3.0 + 14i along c.", "The remaining notes are on the crystal's structure and ground state.", "Started from a learned potential's guess instead, DFT relaxes the crystal into another form, with space group P4/mbm and 20.62 Å³ per atom, which is 23 meV per atom lower.", "Another structure of this formula, one from Alexandria in space group Cmmm, lies 95 meV per atom below the crystal."]}, "run_times": {"this_property": ["r²SCAN single point with independent-particle optics (10 atoms, 288 k-points, 144-point k-mesh for the optics, 121 bands, k·p interpolation between the k-points): 93 s on 4 vCPUs (Intel Xeon)."]}}